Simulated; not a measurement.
{"formula": "Ag7AsS6", "space_group": "P2_13", "property": "the band gap as a Kohn–Sham gap plus an explicit derivative discontinuity", "method": {"name": "the GLLB-SC potential, starting from the crystal as relaxed in r²SCAN", "program": "GPAW 26.7.0", "run_in": "GLLB-SC", "in_general": "Kuisma and colleagues' potential (2010) models exact exchange, and jumps when an electron is added. It runs self-consistently on the ground state's structure, in any antiferromagnetic order, without spin–orbit coupling. Against measured gaps (Tran and Blaha's list, 2017), at measured cells, ours err by 0.35 eV without bias for 29 common s–p semiconductors. They average 0.8 eV too high for 19 wide-gap insulators, and 0.9 too low for four copper(I) compounds. GPAW gives the levels and the discontinuity, and our own scripts find the band edges. Any check in JDFTx uses pseudopotentials from an atomic solver of our own, since it can't read GPAW's files."}, "values": {"band_gap_in_GLLB-SC_in_eV": 1.4, "excess_of_the_least_direct_gap_over_the_band_gap_in_GLLB-SC_in_eV": 0}, "structure": {"cell": {"a": 10.51}, "sites": [["Ag", "4a", 0.349, 0.349, 0.349], ["Ag", "12b", 0.0126, 0.2792, 0.0097], ["Ag", "12b", 0.0742, 0.8998, 0.7353], ["As", "4a", 0.7482, 0.7482, 0.7482], ["S", "4a", 0.217, 0.217, 0.217], ["S", "4a", 0.4819, 0.4819, 0.4819], ["S", "4a", 0.8691, 0.8691, 0.8691], ["S", "12b", 0.1294, 0.1219, 0.8631]], "relaxed_in": "r²SCAN", "starting_structure": "a measured one from the Crystallography Open Database"}, "notes_on_the_results": {"notes": ["Band gap in GLLB-SC, by GPAW, on the structure that r²SCAN gave: 1.40 eV, direct, at Γ.", "The Kohn–Sham levels lie 0.97 eV apart, and the derivative discontinuity raises the empty ones by 0.43 eV.", "Band gap in r²SCAN itself, by our DFT code in the ground state: 0.83 eV, direct, at Γ."]}, "run_times": {"this_calculation": ["GPAW, GLLB-SC ground state and band-edge search (56 atoms, 3×3×3 k-mesh): 2.7 h on 16 vCPUs (AMD EPYC)."]}}